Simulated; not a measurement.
{"formula": "Cu2MnSnTe2S2", "space_group": "C2", "property": "magnetic ordering temperature, exchange couplings and magnons", "method": {"name": "r²SCAN fit to collinear orders' energies, with a classical Monte Carlo", "program": "The DFT code and UppASD 6.0.2", "known_error": "On insulators in our tests, it came within a quarter of the measured ordering temperature for 8 of 17, and was mostly too high."}, "notes": ["The couplings are from the energies of collinear orders, with the relaxed crystal held. 16 runs were made, in cells of up to 32 atoms. The k-meshes have 24 to 64 points.", "The Curie–Weiss temperature is much rougher than an ordering temperature, and can have the wrong sign where couplings compete.", "A coupling's neighbours are the number of such pairs that an atom of its first site has, on average.", "With the same couplings, quantum spins S would have mean-field and Curie–Weiss temperatures (S + 1)/S times as large as these classical ones.", "For Cr, Mn, Fe and Ni, r²SCAN's couplings are about 1.2 to 2.2 times too strong (judging by Alaei et al., arXiv:2504.15764). Classical spins order too low, which partly hides that in the temperature.", "The values leave out spin–orbit coupling.", "The remaining notes are on the crystal's structure and ground state.", "r²SCAN can choose the wrong magnetic order, or give one to a crystal that really has none."], "caution": "Some of these results are doubtful; see the notes after them.", "structure": {"cell": {"a": 12.873, "b": 5.808, "c": 5.839, "beta": 116.17}, "sites": [["Cu", "4c", 0.2499, 0, 0.3007], ["Mn", "2a", 0, 0.4508, 0], ["Sn", "2b", 0, 0.0262, 0.5], ["Te", "4c", 0.1405, 0.7433, 0.8964], ["S", "4c", 0.1335, 0.2531, 0.3818]], "relaxed_in": "r²SCAN", "starting_structure": "a calculated one from the Open Quantum Materials Database"}, "values": {"neel_temperature_K": 27, "mean_field_temperature_K": 40, "curie_weiss_temperature_K": -67, "model_keeps_the_order": true, "magnon_bandwidth_meV": 5.5, "mean_spins_with_what_they_induce_μB": {"Mn": 5.0}, "chief_couplings": [{"pair": "Mn–Mn", "distance_Å": 5.81, "neighbours": 2, "spins": "parallel", "J_meV": -0.96}, {"pair": "Mn–Mn", "distance_Å": 5.84, "neighbours": 2, "spins": "opposed", "J_meV": -0.52}, {"pair": "Mn–Mn", "distance_Å": 7.06, "neighbours": 4, "spins": "parallel", "J_meV": -0.38}, {"pair": "Mn–Mn", "distance_Å": 7.13, "neighbours": 4, "spins": "opposed", "J_meV": -1.05}, {"pair": "Mn–Mn", "distance_Å": 8.24, "neighbours": 4, "spins": "opposed", "J_meV": -2.14}]}, "ground_state": {"method": "r²SCAN", "program": "dft", "energy_above_hull_meV_per_atom": 72, "magnetic_order": "antiferromagnetic"}, "notes_on_the_results": {"notes": ["They are fitted to E = −Σ J e·e over pairs of unit vectors, so a positive J favours parallel spins. There are 5 couplings, out to 8.2 Å, which take in those of longer bonds. The fit misses the energies by 0.34 meV per spin, where those energies span 14 meV per spin. So large a misfit could hide weak couplings that matter, so the results are rough.", "All of one atom's couplings add up to: Mn +10.4 meV. In such a sum each counts as positive where it favours this order. In the model, parallel spins lie 14 meV per spin above this order, with the structure held.", "In the model this order is stable against every small turn, so no spiral, canting or other order lies lower.", "The order's stiffness depends on distant couplings, which stand in for all longer ones, so the Monte Carlo's figure is rough.", "The magnons are from linear spin-wave theory without anisotropy, and long waves travel at 4.4 km/s in the fastest direction and 1.7 in the slowest. But the long waves depend too much on distant couplings for that to be given as a value.", "The remaining notes are on the crystal's structure and ground state.", "Without a U, the gap in r²SCAN of a compound with moments on an open d shell can be several times too narrow."]}, "run_times": {"this_property": ["r²SCAN single point, 16 runs (spin-polarised): from 15 s (16 atoms, 64 k-points) to 65 s (32 atoms, 36 k-points) on 16 vCPUs (AMD EPYC), summing to 8.4 min.", "UppASD, classical Heisenberg Monte Carlo temperature scan with the model's ground state and spin waves (2 spins and 16 couplings per cell, supercells of some thousands of spins): 17 s on 16 vCPUs (Intel Xeon).", "Together these used 2.3 vCPU-hours."]}}